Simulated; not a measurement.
{"formula": "Sr2In2O5", "space_group": "C2/m", "property": "point defect", "of": {"defect": "La on Sr's site"}, "method": {"name": "r²SCAN supercell at one k-point, searched from several starting structures in PBEsol, corrected for its size, and set against HSE06's band edges", "program": "VASP 6.6.1, with our DFT code for the band edges and the permittivity, and pydefect 0.10.1 for the correction"}, "notes": ["Charges from +1 to −1 were calculated, in a supercell of 72 atoms whose images lie 10.6 Å apart. There, at one mean-value k-point, away from Γ, VASP relaxed ten defect structures with PBEsol, and then, with r²SCAN, the best at each charge that the defect held. A relaxation stops, often at its first step in the second functional, once it is predicted to gain under 4 meV more in the first or 8 meV in the second, and that gain is counted. One that runs out of steps may have up to 50 meV left. The size correction (after Kumagai and Oba) uses a static permittivity of 10.8 to 18.6 by axis.", "The remaining notes are on the crystal's structure and ground state.", "The gap of an oxide of Zn, Cd, In or tetravalent Sn in r²SCAN is often half the real one."], "caution": "Some of these results are doubtful; see the notes after them.", "values": {"host_band_gap_eV": 3.03, "stable_charges": [1, 0], "transition_levels": [{"charges": "+1/0", "above_valence_band_eV": 3.01, "below_conduction_band_eV": 0.02, "kind": "shallow donor"}], "formation_energy_with_fermi_level_at_valence_band_top_eV": {"+1": -2.25, "0": 0.76}, "formation_energy_with_fermi_level_in_mid_gap_eV": -0.73, "growth_for_these_energies": {"favours_the_defect": "most", "chemical_potentials_from_elements_at_0_K_eV": {"La": -4.33, "Sr": -2.7}, "in_equilibrium_with": ["the phases into which the crystal would decompose, in its place", "elemental In", "solid SrO from the Materials Project", "solid SrIn₂O₄ from the Materials Project", "solid La₂O₃ from the Materials Project"]}}, "structure": {"cell": {"a": 11.621, "b": 4.124, "c": 6.694, "beta": 123.84}, "sites": [["Sr", "4i", 0.3756, 0, 0.7252], ["In", "4i", 0.1117, 0, 0.8079], ["O", "2a", 0, 0, 0], ["O", "4i", 0.122, 0, 0.4998], ["O", "4i", 0.3497, 0, 0.0836]], "relaxed_in": "r²SCAN", "starting_structure": "a calculated one from the Alexandria database"}, "ground_state": {"method": "r²SCAN", "program": "our DFT code", "energy_above_hull_meV_per_atom": 87, "magnetic_order": "none"}, "notes_on_the_results": {"notes": ["Aligned by the mean electrostatic potential, HSE06's valence-band top lies 0.64 eV below r²SCAN's, and its conduction-band bottom 0.17 eV above r²SCAN's, whose gap is 2.22 eV with the supercell's settings. Unless it is said below, a deep level stays put while those edges move, so its depth changes by that edge's shift.", "The level (+1/0) is shallow: no deeper state of its electron was found by a search that began in PBEsol, and a hydrogen-like model with a calculated band mass of 0.3 free-electron masses binds it by roughly 0.022 eV.", "At a charge of +1, it has 7 O at 2.37 to 2.63 Å, where Sr had 7 O at 2.45 to 2.70 Å.", "These energies put the crystal 87 meV per atom above its competing phases of other formulas, so it is taken as level with them, which narrows the chemical potentials' range or fixes them.", "Where La has a partly filled d or f shell, its levels are less sure, since r²SCAN misplaces such a shell. At a charge of −1 the extra electrons spread widely from each of the search's usual starting structures that settled in PBEsol, whose conduction band lies too low. So four distorted starting structures were relaxed again at a k-point where that band lies 0.81 eV higher. None gave a settled structure with those electrons localised in the gap. A DX centre isn't ruled out.", "O₂ is taken as no richer than at 1000 K and 1 bar, and all else is at 0 K. With the Fermi level less than 2.25 eV above the valence-band top its energy is below zero, so it would form until it had pushed the Fermi level back. No growth is in equilibrium with so unstable a crystal. Its own atoms' chemical potentials are on average 0.09 eV higher than those that are used, and one element's may be many times that, which would shift the formation energies, but not the levels.", "Only the nearest neighbours are listed, so longer bonds may be left out. HSE06 often makes so wide a gap too narrow, by a few tenths of an eV or, in the widest, by over 2 eV, so levels may lie further from one edge or both than is given, and one just inside the true gap may be missed. The edges' error also passes into the formation energies of charged states, and of those with a shallow or localised carrier.", "The remaining notes are on the crystal's structure and ground state.", "Another structure of this formula, a measured one (COD 2002271) in space group Ima2, lies 41 meV per atom below the crystal."], "on_the_method": {"known_error": "Twenty donors' levels were 0.15 eV from measured ones on average, but the seven deeper than 0.1 eV were 0.4 off and the worst 1.4; formation energies were 0.5 eV off for Schottky and Frenkel pairs, nearly all in halides, and a like calculation of neutral oxygen vacancies was 0.8 eV off."}}, "run_times": {"this_property": ["Our DFT code, r²SCAN single point (9 atoms, 72 k-points): 4 s on 4 vCPUs (AMD EPYC).", "Our DFT code, HSE06 single point with band energies (9 atoms, 72 k-points, bands at 3 k-points): 80 s on 16 vCPUs (Intel Xeon).", "Our DFT code, r²SCAN single point with band energies (9 atoms, 135 k-points, bands at 4 k-points): 4 s on 4 vCPUs (AMD EPYC).", "Our DFT code, r²SCAN DFPT Γ-point phonons, permittivity and Born charges with their ground state (9 atoms, 120 k-points, further k-points of its own for the field's response): 32 s on 16 vCPUs (AMD EPYC).", "pydefect, finite-size charge corrections, 10 runs: 2 s each on 4 vCPUs (AMD EPYC), summing to 20 s.", "Its runs, timed or not, include those on the perfect crystal, and any on an element, but not those behind its hull of competing phases."]}}